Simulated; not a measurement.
{"property": "capture of carriers at a defect's level", "host": "silicon", "formula": "Si", "space_group": "Fd-3m", "defect": "Re on a site of Si", "symbol": "Re_Si", "level": "(+1/0)", "series": ["Capture at the levels of Re_Si in silicon", "Capture at the (+1/0) level of Re_Si in silicon, alone and with a neighbouring defect", "Capture at the (+1/0) level of defects on a site of Si in silicon", "Capture at the (+1/0) level of Re on a group-IV site, in several hosts"], "method": "Every value is calculated by DFT, and not measured, in our plane-wave PAW DFT code. Each is under its method's name: the screened hybrid HSE06; DD-r²SCAN, which is r²SCAN with a share of 1/ε∞ = 0.089 of unscreened exact exchange; the middle-range hybrid HISS; or plain r²SCAN, whose gap is too narrow. The cell has 216 sites, on r²SCAN's lattice, with a shifted 2×2×2 k-mesh and smooth cutoffs centred on 330 eV (HSE06 and HISS) and 420 eV (DD-r²SCAN and r²SCAN). Each charge's start came from a search of many sites, shapes and spins in r²SCAN and HSE06. HSE06 relaxed those starts. To find two states that a downhill path joins, one charge's structure is then given the other charge and relaxed. Each method relaxed both states at those spins, and followed each along the line through the minima, with closed shells kept unpolarised. Lower electronic states were searched for at both minima's structures, and not at the other points. The points take a looser SCF tolerance than the default, which moved a test's energy by under 0.2 meV. Where the carrier leaves its orbital on the defect, the difference of the two curves is extended as a straight line. Levels have Kumagai and Oba's correction (Phys. Rev. B 89, 195205), and count from that method's own band edges. Cross-sections follow Alkauskas, Yan and Van de Walle (Phys. Rev. B 90, 075202), on each method's anharmonic curves. All take HSE06's electron–phonon coupling with the bands within 26 meV of the edge, uncorrected for the cell's charge, and a point charge's Sommerfeld factor at HSE06's harmonic mean mass. That analysis is by our own code. There is no spin–orbit coupling, dispersion term, vibrational entropy or narrowing of the gap by vibrations.", "lab_check": {"result": "This kind missed most of the marks that were set before it was compared with measurements. Only its levels passed. The figures are HSE06's, mostly for Si, Ge and GaN, and no gate oxide or silicon nitride was checked.", "levels": "Passed in HSE06 and DD-r²SCAN, and missed in the other two. 55 of 57 were found, and missed by 0.13 eV on average (10% of the gap), and by up to 0.67. DD-r²SCAN's missed by 0.13, HISS's by 0.18 and r²SCAN's by 0.28. Differences within a host missed by 0.14 eV, which is 90% of their mean size, though those over 0.2 eV had the right sign in 93% of pairs. The only three in oxides (Ga₂O₃ and ZnO) were all about 0.4 eV too shallow (34 to 71% of their depth). HSE06's gaps of GaN and AlN are 8% too narrow, and the other hybrids' 5 to 16% too wide. Oxides' gaps may be further off.", "relaxation_energies": "Missed. 20 were too large by 0.17 eV on average (53% of the measured mean), as an offset and not a factor, and the other hybrids' were larger still. In GaN about 0.07 eV of that comes from how the measured ones are defined. Changes within a host were good to 28%, and those over 0.1 eV had the right sign in 96% of pairs. Ten phonon energies were 37% too low, largely as they leave out the ions beyond the cell.", "light": "Missed. All 16 energies were too low, by 0.45 eV on average (17%; DD-r²SCAN's missed by 12% and HISS's by 11%) and by up to 1.3 in ZnO, though changes over 0.2 eV within a host all had the right sign. Ten widths in GaN were within 11% on average, but their order was unreliable.", "cross_sections": "Missed badly. 30 of 44 got a value. The 16 that release under three times their relaxation energy were off by a median factor of 10, and by up to 10⁵. The other 14 were off by a median factor of about 6,000, and by up to 10¹⁰ or more, nearly all too low, as were all 7 at attractive centres.", "barriers": "Missed. The cross-sections' own had a value for only 11, which missed by 0.02 eV on average, or as much as their size. Of the 16 classical barriers on the curves, 8 were under 0.1 eV, and the rest were 0.12 to 2.3 eV. So a high barrier or a small cross-section here doesn't show that the real capture is slow."}, "known_error": "A random sample, of 69 levels of 25 defects, was repeated in HSE06 in a cell about twice as large, at one k-point. In gaps over 2 eV the levels moved by 0.3% of the gap on average, the relaxation energies by 1.5% of their mean and the barriers by 5% of theirs. In narrower gaps those were 1.3%, 7% and 27%, the last mostly in a few cases. Cross-sections typically moved under twofold, but at worst by over 10⁵ (in Ge). By the later, fuller set of those repeats, about one in nine distances between the minima, and one in seven Huang–Rhys factors, moved by 10% or more. Searching 26 crossings in all coordinates changed their barriers by about 20% of their mean, and lowered 5 by over 0.1 eV. In a small cell, VASP's HSE06 repeated 172 sums of the two relaxation energies to 0.3% of their mean in the wider gaps, and to 0.5% in the narrower. In one more it ended in another electronic state, and was 55% higher. A barrier that rests on an extended curve is rough. Searching 47 defects again, with three times the random moves, found a state that was over 0.1 eV lower at 5 of their 154 stable charges (3%), all in oxides.", "definitions": "Q is the mass-weighted distance along the straight line from the higher charge's minimum (x = 0) to the lower's (x = 1). A charge's relaxation energy is its energy at the other's structure above its own minimum. Its phonon energy is from the cell's curvature along Q about that minimum, and its Huang–Rhys factor counts the phonons in its relaxation. A barrier on the curves is the least classical energy at which the two states meet, with the carrier at its band's edge. Tunnelling or a crossing off the line can make a real activation energy far lower, and a repulsive centre's field adds to it. Marcus's is (released − λ)²/4λ, for the mean relaxation energy λ, where the two are within twofold. A capture is inverted if it releases more than the final charge's relaxation energy. Light's energies are vertical ones, between the level and that band's edge. They're given where they lie in the gap and both charges keep the carrier on the defect, and don't show that it glows. A width is at half height, for a Gaussian. It takes one vibration along the line for all those in the cell, and so is narrower than they would give wherever soft and stiff ones both take part. A cross-section is for direct capture by many phonons alone, into one final structure, and is the coefficient over √(3kT/m), with the density-of-states mass. It leaves out capture through excited or hydrogen-like states, other vibrations, Auger capture and light, so a real one can be far larger. The carrier is taken to be in its band, though many oxides trap holes by themselves. A host's atom between the sites, with an empty site beside it, has sometimes just swung aside by about 1 Å, with its bonds whole. A small v is a vacancy.", "notes_with_values_in_HSE06_unless_they_name_another_method": ["Some of these results are doubtful; see the notes after them."], "band_gap_eV": {"HSE06": 1.14, "DD-r²SCAN": 1.15, "HISS": 1.42, "r²SCAN": 0.77}, "level_above_valence_band_eV": {"HSE06": 0.03, "DD-r²SCAN": 0.04, "HISS": 0.24, "r²SCAN": -0.14}, "distance_between_the_minima_u½Å": {"HSE06": 0.62, "DD-r²SCAN": 0.6, "HISS": 0.63, "r²SCAN": 0.56}, "longest_move_of_an_atom_Å": {"HSE06": 0.04, "DD-r²SCAN": 0.04, "HISS": 0.04, "r²SCAN": 0.03}, "states": [{"charge": 1, "net_spin_μB": 2, "structure_in_HSE06": "One Re lies on a 4-fold site of Si, with 4 Si at 2.41 Å.", "relaxation_energy_eV": {"HSE06": 0.06, "DD-r²SCAN": 0.05, "HISS": 0.07, "r²SCAN": 0.04}, "phonon_energy_meV": {"HSE06": 35, "DD-r²SCAN": 35, "HISS": 37, "r²SCAN": 34}, "Huang_Rhys_factor": {"HSE06": 1.6, "DD-r²SCAN": 1.5, "HISS": 1.8, "r²SCAN": 1.2}}, {"charge": 0, "net_spin_μB": 1, "structure_in_HSE06": "One Re lies on a 4-fold site of Si, with 4 Si at 2.37 Å.", "relaxation_energy_eV": {"HSE06": 0.06, "DD-r²SCAN": 0.06, "HISS": 0.07, "r²SCAN": 0.05}, "phonon_energy_meV": {"HSE06": 37, "DD-r²SCAN": 37, "HISS": 39, "r²SCAN": 35}, "Huang_Rhys_factor": {"HSE06": 1.6, "DD-r²SCAN": 1.5, "HISS": 1.8, "r²SCAN": 1.3}}], "electron_capture": {"reaction": "Re_Si(+1) + e⁻ → Re_Si(0)", "centre": "attractive", "energy_released_eV": {"HSE06": 1.11, "DD-r²SCAN": 1.1, "HISS": 1.18, "r²SCAN": 0.92}, "barrier_rests_on_an_extended_curve_in": "HSE06, DD-r²SCAN, HISS and r²SCAN", "barrier_on_the_curves_eV": {"HSE06": "over 2.5", "DD-r²SCAN": "over 2.5", "HISS": "over 2.5", "r²SCAN": "over 2.5"}, "Marcus's_barrier_eV": {"HSE06": "over 2.5", "DD-r²SCAN": "over 2.5", "HISS": "over 2.5", "r²SCAN": "over 2.5"}, "emitted_light_eV": {"HSE06": 1.05, "DD-r²SCAN": 1.05, "HISS": 1.11}, "its_width_at_0_K_eV": {"HSE06": 0.11, "DD-r²SCAN": 0.11, "HISS": 0.12}, "absorbed_light_that_frees_the_carrier_eV": {"HISS": 1.24}, "doubts_on_the_cross_section": "In HSE06 the capture releases over three times its relaxation energy, where one vibration gives far too little, and other routes usually take over. An attractive centre often captures much faster through its hydrogen-like states.", "direct_multiphonon_cross_section_at_300_K_cm²": {"HSE06": "under 1e-24", "DD-r²SCAN": "under 1e-24", "HISS": "under 1e-24", "r²SCAN": "under 1e-24"}, "in_HSE06": {"coupling_eV_per_u½Å": 0.009, "coupling_taken_at": "Re_Si(0)", "Sommerfeld_factor_at_300_K": 7.4}}, "hole_capture": {"reaction": "Re_Si(0) + h⁺ → Re_Si(+1)", "centre": "neutral", "energy_released_eV": {"HSE06": 0.03, "DD-r²SCAN": 0.04, "HISS": 0.24, "r²SCAN": -0.14}, "barrier_on_the_curves_eV": {"HSE06": 0.0, "DD-r²SCAN": 0.0, "HISS": 0.13, "r²SCAN": 0.19}, "Marcus's_barrier_eV": {"HSE06": 0.0, "DD-r²SCAN": 0.0, "HISS": 0.11, "r²SCAN": 0.2}, "emitted_light_eV": {"HISS": 0.18}, "its_width_at_0_K_eV": {"HISS": 0.12}, "absorbed_light_that_frees_the_carrier_eV": {"HSE06": 0.09, "DD-r²SCAN": 0.1, "HISS": 0.31}, "doubts_on_the_cross_section": "The coupling along the line is very weak, as it is where symmetry forbids it, so other vibrations, or a band just past the edge, may carry the capture. The coupling is that of one of several orbitals of nearly the same energy, so the carrier's own may differ.", "direct_multiphonon_cross_section_at_300_K_cm²": {"HSE06": 5.1e-21, "DD-r²SCAN": 6.5e-21, "HISS": 1.4e-21, "r²SCAN": 7.4e-24}, "its_range_among_the_hybrids_in_decades": 0.7, "in_HSE06": {"coupling_eV_per_u½Å": 0.0, "coupling_taken_at": "Re_Si(+1)", "Sommerfeld_factor_at_300_K": 1.0, "coefficient_at_300_K_cm³_per_s": 7.9e-14, "cross_section_cm²": {"150 K": 8.6e-21, "450 K": 3.5e-21}, "its_activation_energy_near_300_K_eV": -0.02}}, "agreement_between_methods": {"the_level_lies": {"in the gap's lower half": "HSE06, DD-r²SCAN and HISS", "outside the gap": "r²SCAN"}, "the_lower_barrier_on_the_curves_is": {"the hole's": "HSE06, DD-r²SCAN, HISS and r²SCAN"}, "the_electron's_capture_is": {"inverted": "HSE06, DD-r²SCAN, HISS and r²SCAN"}, "the_hole's_capture_is": {"not inverted": "HSE06, DD-r²SCAN and r²SCAN", "inverted": "HISS"}, "range_of_λ_among_the_hybrids_as_percent_of_its_mean": 22}, "atoms_in_HSE06": {"orbital_that_takes_the_carrier": "By Löwdin's projections at x = 0.5 and one k-point, which can make like atoms differ, it has 71% on Re1 (mostly d), and 2% on the half of the atoms that is furthest from the defect.", "bonds_and_near_distances_that_change_most_Å_from_+1_to_0": ["Si4–Re1 2.410 → 2.374", "Si3–Re1 2.410 → 2.374", "Si1–Re1 2.410 → 2.374", "Si2–Re1 2.410 → 2.374", "Si7–Si6 2.364 → 2.358", "Si5–Si8 2.364 → 2.358"], "columns": "atom | place at x = 0, in Å from the defect's middle | move to x = 1, in Å | moments at x = 0 and 1, in μB", "nearest_atoms": ["Re1 | 0.00 0.00 0.00 | 0.00 0.00 0.00 | 1.62 0.81", "Si1 | 1.39 -1.39 -1.39 | -0.02 0.03 0.02 | 0.02 0.01", "Si2 | 1.39 1.39 1.39 | -0.02 -0.03 -0.02 | 0.02 0.01", "Si3 | -1.39 -1.39 1.39 | 0.02 0.03 -0.02 | 0.02 0.01", "Si4 | -1.39 1.39 -1.39 | 0.02 -0.03 0.02 | 0.02 0.01", "Si5 | -2.74 -2.74 -0.02 | 0.01 0.00 0.02 | 0.02 0.00", "Si6 | -2.74 2.74 0.02 | 0.01 0.00 -0.02 | 0.02 0.00", "Si7 | -4.09 4.09 -1.37 | 0.00 0.00 0.01 | 0.00 0.00", "Si8 | -4.09 -4.09 1.37 | 0.00 0.00 -0.01 | 0.00 0.00"]}, "curves_in_HSE06": {"columns": "x | Q in u½Å | the cell's energy in eV above its own minimum, of Re_Si(+1) | of Re_Si(0). Brackets mark a point that the curve leaves out, as one charge's electrons are changing their state there or before it, and a dash one that wasn't obtained.", "points": ["-7.21 | -4.47 | 2.584 | –", "-5.20 | -3.22 | 1.387 | (2.037)", "-3.33 | -2.06 | 0.588 | 1.060", "-1.57 | -0.97 | 0.135 | 0.388", "0.00 | 0.00 | 0.000 | 0.060", "0.25 | 0.15 | 0.004 | 0.034", "0.50 | 0.31 | 0.014 | 0.015", "0.75 | 0.46 | 0.032 | 0.004", "1.00 | 0.62 | 0.057 | 0.000", "2.51 | 1.56 | 0.369 | 0.146", "4.05 | 2.51 | 0.982 | 0.613", "5.55 | 3.44 | (1.696) | 1.414", "7.08 | 4.38 | – | 2.614"]}, "host_crystal": {"primitive_cell_Å": ["0.0000 2.7221 -2.7221", "-2.7221 -2.7221 0.0000", "0.0000 2.7221 2.7221"], "supercell_matrix": [[-3, -6, -3], [-3, 0, 3], [-3, 0, -3]], "nearest_image_Å": 16.3, "means_over_directions_in_HSE06": {"optical_permittivity": 11.22, "static_permittivity": 11.2}, "masses_of_one_band_and_valley_in_HSE06": {"electron": {"density_of_states": 0.32, "harmonic_mean": 0.26}, "hole": {"density_of_states": 0.57, "harmonic_mean": 0.22}}}, "notes_on_the_results": {"notes_with_values_in_HSE06_unless_they_name_another_method": ["In r²SCAN the level lies outside the gap, so one of the two charges would give up its carrier to a band."]}, "run_times": ["HSE06 relaxation and search for lower electronic states in our DFT code, 3 runs (216 atoms): 48 to 54 s each on one H200.", "HSE06 in our DFT code: both charges' relaxations, the points of both curves, and the searches for lower electronic states (216 atoms): 462 s on one H200.", "HSE06 relaxation of the perfect supercell, and band edges in the primitive cell, in our DFT code (216 atoms): 14 s on one H100.", "HSE06 electron–phonon couplings with the band edges in our DFT code (216 atoms): 346 s on one H200.", "DD-r²SCAN in our DFT code: both charges' relaxations, the points of both curves, and the searches for lower electronic states (216 atoms): 890 s on one H200.", "DD-r²SCAN relaxation of the perfect supercell, and band edges in the primitive cell, in our DFT code (216 atoms): 18 s on one H100.", "HISS in our DFT code: both charges' relaxations, the points of both curves, and the searches for lower electronic states (216 atoms): 610 s on one H200.", "HISS relaxation of the perfect supercell, and band edges in the primitive cell, in our DFT code (216 atoms): 37 s on one H200.", "r²SCAN in our DFT code: both charges' relaxations, the points of both curves, and the searches for lower electronic states (216 atoms): 3,749 s on 32 vCPUs (AMD EPYC).", "r²SCAN relaxation of the perfect supercell, and band edges in the primitive cell, in our DFT code (216 atoms): 38 s on 32 vCPUs (AMD EPYC)."]}